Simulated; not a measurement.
{"formula": "Na6CdCl8", "space_group": "Fm-3m", "property": "point defect", "of": {"defect": "interstitial Cl"}, "method": {"name": "DD-RSH-CAM supercell at one k-point, with the atoms held where r²SCAN left them after a search in PBEsol, and corrected for its size", "program": "VASP 6.6.1, with our DFT code for the band gap and the permittivities, and pydefect 0.10.1 for the correction"}, "notes": ["Charges from +1 to −1 were calculated, in a supercell of 60 atoms whose images lie 11.2 Å apart. There, at one mean-value k-point, away from Γ, VASP relaxed nine defect structures with PBEsol, and then, with r²SCAN, the best at each charge that the defect held. A relaxation stops, often at its first step in the second functional, once it is predicted to gain under 4 meV more in the first or 8 meV in the second, and that gain is counted. One that runs out of steps may have up to 50 meV left. The size correction (after Kumagai and Oba) uses a static permittivity of 5.4.", "Each charge's spin was chosen at a k-point that splits degenerate levels, and in PBEsol unless another came close there, so a higher one may be the true one. Only its likeliest places were calculated, so a lower one may have been missed. Only the nearest neighbours are listed, so longer bonds may be left out.", "The remaining notes are on the crystal's structure and ground state.", "The gap of a halide in r²SCAN is typically 25 to 35% too narrow, by our tests."], "caution": "Some of these results are doubtful; see the notes after them.", "values": {"host_band_gap_eV": 8.1, "stable_charges": [1, 0, -1], "transition_levels": [{"charges": "+1/0", "above_valence_band_eV": 3.05, "below_conduction_band_eV": 5.05}, {"charges": "0/-1", "above_valence_band_eV": 3.99, "below_conduction_band_eV": 4.1}]}, "structure": {"cell": {"a": 11.217}, "sites": [["Na", "24d", 0, 0.25, 0.25], ["Cd", "4a", 0, 0, 0], ["Cl", "8c", 0.25, 0.25, 0.25], ["Cl", "24e", 0.2361, 0, 0]], "relaxed_in": "r²SCAN", "starting_structure": "a calculated one from the Materials Project"}, "ground_state": {"method": "r²SCAN", "program": "our DFT code", "energy_above_hull_meV_per_atom": 0, "magnetic_order": "none"}, "notes_on_the_results": {"notes": ["VASP then ran DD-RSH-CAM on three of the defect's structures and on the perfect cell, with the atoms held. Those are the states that were stable in r²SCAN or might become so, and the hybrid hasn't tested any other charge. The valence-band top is the perfect cell's highest level, moved by r²SCAN's step from its k-point to the true top, and the gap of 8.1 eV is DD-RSH-CAM's by our DFT code. DD-RSH-CAM's share of exact exchange falls from 100% at short range to 40% at long range, which is the inverse of the crystal's electronic permittivity, and is half way between at 0.4 Å.", "As the Fermi level rises through the gap, the defect's charge goes from +1 to 0, then −1. (+1/0) lies 3.05 eV above the valence-band top and 5.05 eV below the conduction-band bottom. (0/−1) lies 3.99 eV above the valence-band top and 4.10 eV below the conduction-band bottom.", "Counting from the valence-band top, the study from r²SCAN's energies, in HSE06's gap of 5.6 eV, has (+1/0) at 1.73 eV; (0/−1) at 2.49 eV. That puts (+1/0) 3.87 eV and (0/−1) 3.11 eV below HSE06's conduction-band bottom.", "At a charge of −1, it has 3 Na at 2.75 Å and 3 Cl at 3.03 Å. At a charge of 0, with one unpaired electron and 68% of the atoms' spin on one Cl, it has 1 Na at 2.67 Å and 2 Cl at 2.69 Å. At a charge of +1, it has 2 Cl at 2.29 Å and 1 Na at 2.66 Å.", "At a charge of +1, DD-RSH-CAM leaves a force of 1.1 eV/Å, net of any in the perfect cell, on an atom, so that state might gain up to some tenths of an eV by relaxing."], "on_the_method": {"known_error": "This sort of defect wasn't checked systematically, but donors' levels deeper than 0.1 eV were 0.4 eV from measured ones on average, and anion vacancies' 0.2 eV."}}, "run_times": {"this_property": ["Our DFT code, r²SCAN DFPT permittivity and Born charges with their ground state (15 atoms, 3×3×3 k-mesh, further k-points of its own for the field's response): 25 s on 4 vCPUs (AMD EPYC).", "Our DFT code, RPA@r²SCAN dielectric matrix at one q-point with its ground state (15 atoms, 1 k-point, 1,472 empty bands, 150 eV screening cutoff): 18 s on 16 vCPUs (AMD EPYC).", "Our DFT code, DD-RSH-CAM single point (15 atoms, 16 k-points): 18 s on 16 vCPUs (Intel Xeon).", "Our DFT code, r²SCAN single point (15 atoms, 3×3×3 k-mesh): 8 s on 4 vCPUs (AMD EPYC).", "Our DFT code, HSE06 single point (15 atoms, 16 k-points): 18 s on 16 vCPUs (AMD EPYC).", "Our DFT code, r²SCAN single point with band energies (15 atoms, 4×4×4 k-mesh, bands at 4 k-points): 8 s on 4 vCPUs (AMD EPYC).", "Our DFT code, r²SCAN DFPT Γ-point phonons, permittivity and Born charges with their ground state (15 atoms, 3×3×3 k-mesh, further k-points of its own for the field's response): 25 s on 16 vCPUs (AMD EPYC).", "pydefect, finite-size charge corrections, 11 runs: 2 to 3 s each on 4 vCPUs (AMD EPYC), summing to 28 s.", "Its runs, timed or not, include those on the perfect crystal, and the semilocal search for the defect's structures."]}}